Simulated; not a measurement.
{"formula": "CaMg2Zn", "space_group": "P4/nmm", "property": "plasma frequency and Fermi velocity", "method": {"name": "r²SCAN", "program": "The DFT code and BoltzTraP2 26.3.1", "known_error": "In our tests on 28 metals, its plasma frequencies missed the measured ones by 13% in the median and were mostly too high, most of all in the magnets Fe and FeSn, at 1.7 and 2.6 times the measured."}, "notes": ["BoltzTraP2 interpolated the bands from 1734 irreducible k-points. The sums over the Fermi surface are at 300 K, without spin–orbit coupling. The plasma frequency is Drude's, unscreened. All electrons are taken to have one mean free path λ, which isn't calculated. Correlations that make electrons heavier are left out."], "caution": "The crystal's structure or ground state is in some doubt; see the notes after the results.", "structure": {"origin_choice": 2, "cell": {"a": 4.163, "c": 11.279}, "sites": [["Ca", "2c", 0.25, 0.25, 0.2572], ["Mg", "2a", 0.75, 0.25, 0], ["Mg", "2c", 0.25, 0.25, 0.5713], ["Zn", "2c", 0.25, 0.25, 0.8273]], "relaxed_in": "r²SCAN", "starting_structure": "a calculated one from the Alexandria database"}, "values": {"plasma_frequency_eV": 5.2, "rms_fermi_velocity_1e5_m_per_s": 7.15, "resistivity_times_mean_free_path_1e-16_ohm_m2": 14.1, "lowest_plasma_frequency_eV": 4.02, "highest_plasma_frequency_eV": 5.69, "resistivity_times_mean_free_path_along_best_axis_1e-16_ohm_m2": 12.6, "resistivity_times_mean_free_path_along_worst_axis_1e-16_ohm_m2": 18.6}, "ground_state": {"method": "r²SCAN", "program": "dft", "energy_above_hull_meV_per_atom": 39, "magnetic_order": "none"}, "notes_on_the_results": {"notes": ["The plasma frequency is 5.69 eV in the ab plane and 4.02 along c, with a root mean square of 5.20. On their own k-mesh, these sums have 0.49 states per eV and atom at the Fermi level.", "The resistivity times λ is 12.6 × 10⁻¹⁶ Ω m² in the ab plane and 18.6 along c, with a harmonic mean of 14.1.", "The remaining notes are on the crystal's structure and ground state.", "The crystal lies 39 meV per atom above another structure of this formula, one from OQMD in space group Cmcm."]}, "run_times": {"this_property": ["r²SCAN single point with band energies, 2 runs (8 atoms, 256 k-points): 17 s (bands at 105 k-points) and 27 s (bands at 50 k-points) on 4 vCPUs (Intel Xeon).", "r²SCAN single point with band energies, 7 runs (8 atoms, 256 k-points): from 8 s (bands at 270 k-points) to 27 s (bands at 1,734 k-points) on 16 vCPUs (AMD EPYC), summing to 85 s.", "BoltzTraP2, band interpolation and Boltzmann transport, 5 runs (8 atoms, 8 bands): from 9 s (50 irreducible k-points) to 33 s (1,734 irreducible k-points) on 4 vCPUs (Intel Xeon), summing to 89 s.", "Together these used 32 vCPU-minutes."]}}